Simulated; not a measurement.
{"material": "amorphous Zr₀.₇La₀.₃O₁.₈₅ on 4H-SiC", "family": "amorphous insulators on GaN and silicon carbide", "design": {"channel": "4H-SiC", "host": "Zr", "guest": "La", "share": 0.3, "nitrogen": 0}, "what": "one periodic stack of amorphous Zr₀.₇La₀.₃O₁.₈₅ and 4H-SiC(0001), with two interfaces", "formula": "La10Zr23C120H24O73Si120", "method": "Quenched from the melt with the learned potential PET-MAD, and partly relaxed in r²SCAN with the channel's inner planes held. The barriers use this stack's line-up, HSE06 edges for the channel, and dielectric-dependent PBE0 edges for the vibrating glass. The channel is two mirrored halves, whose backs are capped with hydrogen and face each other across a gap.", "check_against_measurements": {"summary": "Barriers for holes were compared with 18 photoemission values from three groups, mostly of simple oxides on GaN. A change of insulator within one group's values was 0.63 eV off, against 1.03 eV for predicting no change, but among the metal oxides alone it was hardly better than predicting no change. Barriers for electrons failed the same check (1.6 eV off, no better than no change), and oxynitrides, the interface's own dipole and the other properties are unchecked.", "properties": {"barrier for holes": {"bar": "missed, with an error in a change of 0.63 eV, where 0.5 was allowed and predicting no change gives 1.03", "least_change_taken_as_resolved": "0.65 eV"}}, "failed": {"barrier for electrons": "an error in a change of 1.63 eV, against a bar of 0.50 and 1.60 for predicting no change"}}, "known_limit": "Against 12 measured cases on GaN and SiC, ten of this method's conduction edges were within about 0.8 eV, as often high as low. MgO's was about 3 eV too low, and that of an oxide of Al and Ti 1.5 eV too high. So a change in the barrier for electrons between insulators was no better than predicting none.", "caveats": ["By our own rule, a cell is partly crystallised if its cations' strongest Bragg peak is over half a perfect crystal's. Glassy ones have 0.15 to 0.4 of it, and some lie between.", "The hybrid's gaps of these glasses can miss those of real films by about 2 eV either way. Silica's is 9.9 eV against a measured 8.9 (Afanas'ev and Stesmans, 2000), and MgO's barriers on GaN are 2.3 eV for holes and 0.1 for electrons, against a measured 1.2 and 2.8 (Supardan and colleagues, 2019)."], "quench_ps": 13.8, "partly_crystallised": false, "strongest_bragg_peak_of_the_cations": 0.384, "barriers_ev": {"electrons": -0.033, "holes": 2.623}, "r2scan_gap_at_one_k_point_ev": 2.393, "largest_force_left_ev_angstrom": 0.093, "structure_from_learned_potential": {"lattice_angstrom": [[9.228, 5.328, 0.0], [-9.228, 5.328, 0.0], [0.0, 0.0, 44.969]], "sites_fractional": [["Si", 0.001, 0.5062, 0.6088], ["Si", 0.1688, 0.8376, 0.6104], ["Si", 0.002, 0.0039, 0.6107], ["Si", 0.1697, 0.3397, 0.6093], ["Si", 0.3335, 0.6689, 0.6093], ["Si", 0.3378, 0.1708, 0.6098], ["Si", 0.5028, 0.5014, 0.6084], ["Si", 0.6622, 0.8276, 0.6106], ["Si", 0.5032, 0.0026, 0.61], ["Si", 0.6701, 0.3362, 0.609], ["Si", 0.8324, 0.667, 0.6084], ["Si", 0.8386, 0.1742, 0.6109], ["C", 0.1692, 0.6722, 0.5956], ["C", 0.3361, 0.0035, 0.5963], ["C", 0.1694, 0.1701, 0.5965], ["C", 0.3361, 0.5034, 0.5953], ["C", 0.5006, 0.8353, 0.5959], ["C", 0.5017, 0.3346, 0.5953], ["C", 0.6662, 0.6675, 0.5947], ["C", 0.8324, 0.0005, 0.5977], ["C", 0.6695, 0.1684, 0.5961], ["C", 0.8337, 0.5015, 0.5945], ["C", 0.0023, 0.8372, 0.5962], ["C", 0.0029, 0.3379, 0.5956], ["Si", 0.1671, 0.6679, 0.5536], ["Si", 0.3337, 0.0005, 0.5538], ["Si", 0.167, 0.167, 0.5538], ["Si", 0.3336, 0.5006, 0.5533], ["Si", 0.5002, 0.8337, 0.5537], ["Si", 0.5001, 0.3333, 0.5533], ["Si", 0.6664, 0.667, 0.5531], ["Si", 0.8329, 0.9999, 0.5544], ["Si", 0.6673, 0.1668, 0.5538], ["Si", 0.8332, 0.5, 0.5531], ["Si", 0.0007, 0.8344, 0.5538], ["Si", 0.0002, 0.3338, 0.5536], ["C", 0.1667, 0.5, 0.5395], ["C", 0.3333, 0.8333, 0.5395], ["C", 0.1667, 1.0, 0.5395], ["C", 0.3333, 0.3333, 0.5395], ["C", 0.5, 0.6667, 0.5395], ["C", 0.5, 0.1667, 0.5395], ["C", 0.6667, 0.5, 0.5395], ["C", 0.8333, 0.8333, 0.5395], ["C", 0.6667, 1.0, 0.5395], ["C", 0.8333, 0.3333, 0.5395], ["C", 0.0, 0.6667, 0.5395], ["C", 0.0, 0.1667, 0.5395], ["Si", 0.1667, 0.5, 0.4974], ["Si", 0.3333, 0.8333, 0.4974], ["Si", 0.1667, 1.0, 0.4974], ["Si", 0.3333, 0.3333, 0.4974], ["Si", 0.5, 0.6667, 0.4974], ["Si", 0.5, 0.1667, 0.4974], ["Si", 0.6667, 0.5, 0.4974], ["Si", 0.8333, 0.8333, 0.4974], ["Si", 0.6667, 1.0, 0.4974], ["Si", 0.8333, 0.3333, 0.4974], ["Si", 0.0, 0.6667, 0.4974], ["Si", 0.0, 0.1667, 0.4974], ["C", 0.1667, 0.6667, 0.4834], ["C", 0.3333, 0.0, 0.4834], ["C", 0.1667, 0.1667, 0.4834], ["C", 0.3333, 0.5, 0.4834], ["C", 0.5, 0.8333, 0.4834], ["C", 0.5, 0.3333, 0.4834], ["C", 0.6667, 0.6667, 0.4834], ["C", 0.8333, 0.0, 0.4834], ["C", 0.6667, 0.1667, 0.4834], ["C", 0.8333, 0.5, 0.4834], ["C", 0.0, 0.8333, 0.4834], ["C", 0.0, 0.3333, 0.4834], ["Si", 0.1667, 0.6667, 0.4414], ["Si", 0.3333, 0.0, 0.4414], ["Si", 0.1667, 0.1667, 0.4414], ["Si", 0.3333, 0.5, 0.4414], ["Si", 0.5, 0.8333, 0.4414], ["Si", 0.5, 0.3333, 0.4414], ["Si", 0.6667, 0.6667, 0.4414], ["Si", 0.8333, 0.0, 0.4414], ["Si", 0.6667, 0.1667, 0.4414], ["Si", 0.8333, 0.5, 0.4414], ["Si", 0.0, 0.8333, 0.4414], ["Si", 0.0, 0.3333, 0.4414], ["C", 1.0, 0.5, 0.4275], ["C", 0.1667, 0.8333, 0.4275], ["C", 0.0, 0.0, 0.4275], ["C", 0.1667, 0.3333, 0.4275], ["C", 0.3333, 0.6667, 0.4275], ["C", 0.3333, 0.1667, 0.4275], ["C", 0.5, 0.5, 0.4275], ["C", 0.6667, 0.8333, 0.4275], ["C", 0.5, 1.0, 0.4275], ["C", 0.6667, 0.3333, 0.4275], ["C", 0.8333, 0.6667, 0.4275], ["C", 0.8333, 0.1667, 0.4275], ["Si", 1.0, 0.5, 0.3854], ["Si", 0.1667, 0.8333, 0.3854], ["Si", 0.0, 0.0, 0.3854], ["Si", 0.1667, 0.3333, 0.3854], ["Si", 0.3333, 0.6667, 0.3854], ["Si", 0.3333, 0.1667, 0.3854], ["Si", 0.5, 0.5, 0.3854], ["Si", 0.6667, 0.8333, 0.3854], ["Si", 0.5, 1.0, 0.3854], ["Si", 0.6667, 0.3333, 0.3854], ["Si", 0.8333, 0.6667, 0.3854], ["Si", 0.8333, 0.1667, 0.3854], ["C", 0.1667, 0.6667, 0.3714], ["C", 0.3333, 0.0, 0.3714], ["C", 0.1667, 0.1667, 0.3714], ["C", 0.3333, 0.5, 0.3714], ["C", 0.5, 0.8333, 0.3714], ["C", 0.5, 0.3333, 0.3714], ["C", 0.6667, 0.6667, 0.3714], ["C", 0.8333, 0.0, 0.3714], ["C", 0.6667, 0.1667, 0.3714], ["C", 0.8333, 0.5, 0.3714], ["C", 0.0, 0.8333, 0.3714], ["C", 0.0, 0.3333, 0.3714], ["H", 0.1667, 0.6667, 0.3476], ["H", 0.3333, 0.0, 0.3476], ["H", 0.1667, 0.1667, 0.3476], ["H", 0.3333, 0.5, 0.3476], ["H", 0.5, 0.8333, 0.3476], ["H", 0.5, 0.3333, 0.3476], ["H", 0.6667, 0.6667, 0.3476], ["H", 0.8333, 0.0, 0.3476], ["H", 0.6667, 0.1667, 0.3476], ["H", 0.8333, 0.5, 0.3476], ["H", 0.0, 0.8333, 0.3476], ["H", 0.0, 0.3333, 0.3476], ["Si", 0.0008, 0.5001, 0.999], ["Si", 0.1672, 0.8328, 0.9984], ["Si", 0.0023, 0.0051, 0.9997], ["Si", 0.1677, 0.3353, 0.0008], ["Si", 0.3352, 0.668, 0.9975], ["Si", 0.3266, 0.1612, 0.0005], ["Si", 0.5002, 0.5041, 0.9997], ["Si", 0.6667, 0.8351, 0.0004], ["Si", 0.5006, 0.0035, 0.0002], ["Si", 0.67, 0.3357, 0.999], ["Si", 0.8355, 0.6692, 0.0001], ["Si", 0.8348, 0.1707, 0.0003], ["C", 0.169, 0.6668, 0.0129], ["C", 0.3333, 0.9985, 0.014], ["C", 0.165, 0.1682, 0.0147], ["C", 0.3345, 0.5032, 0.0134], ["C", 0.5001, 0.8344, 0.013], ["C", 0.4992, 0.3345, 0.0125], ["C", 0.6674, 0.6691, 0.0135], ["C", 0.8331, 0.0016, 0.0134], ["C", 0.6679, 0.1686, 0.0139], ["C", 0.835, 0.5026, 0.0135], ["C", 0.0018, 0.837, 0.0133], ["C", 0.0, 0.3341, 0.0141], ["Si", 0.1674, 0.6667, 0.0552], ["Si", 0.3332, 0.9993, 0.0558], ["Si", 0.1661, 0.1667, 0.0563], ["Si", 0.3334, 0.5008, 0.0557], ["Si", 0.4994, 0.8332, 0.0557], ["Si", 0.4999, 0.3337, 0.0553], ["Si", 0.6668, 0.667, 0.056], ["Si", 0.8332, 0.0002, 0.0559], ["Si", 0.6669, 0.1672, 0.0559], ["Si", 0.8338, 0.5005, 0.0556], ["Si", 0.0008, 0.8341, 0.0556], ["Si", 0.9997, 0.3335, 0.056], ["C", 0.1667, 0.5, 0.0699], ["C", 0.3333, 0.8333, 0.0699], ["C", 0.1667, 1.0, 0.0699], ["C", 0.3333, 0.3333, 0.0699], ["C", 0.5, 0.6667, 0.0699], ["C", 0.5, 0.1667, 0.0699], ["C", 0.6667, 0.5, 0.0699], ["C", 0.8333, 0.8333, 0.0699], ["C", 0.6667, 1.0, 0.0699], ["C", 0.8333, 0.3333, 0.0699], ["C", 0.0, 0.6667, 0.0699], ["C", 0.0, 0.1667, 0.0699], ["Si", 0.1667, 0.5, 0.112], ["Si", 0.3333, 0.8333, 0.112], ["Si", 0.1667, 1.0, 0.112], ["Si", 0.3333, 0.3333, 0.112], ["Si", 0.5, 0.6667, 0.112], ["Si", 0.5, 0.1667, 0.112], ["Si", 0.6667, 0.5, 0.112], ["Si", 0.8333, 0.8333, 0.112], ["Si", 0.6667, 1.0, 0.112], ["Si", 0.8333, 0.3333, 0.112], ["Si", 0.0, 0.6667, 0.112], ["Si", 0.0, 0.1667, 0.112], ["C", 0.1667, 0.6667, 0.126], ["C", 0.3333, 0.0, 0.126], ["C", 0.1667, 0.1667, 0.126], ["C", 0.3333, 0.5, 0.126], ["C", 0.5, 0.8333, 0.126], ["C", 0.5, 0.3333, 0.126], ["C", 0.6667, 0.6667, 0.126], ["C", 0.8333, 0.0, 0.126], ["C", 0.6667, 0.1667, 0.126], ["C", 0.8333, 0.5, 0.126], ["C", 0.0, 0.8333, 0.126], ["C", 0.0, 0.3333, 0.126], ["Si", 0.1667, 0.6667, 0.168], ["Si", 0.3333, 0.0, 0.168], ["Si", 0.1667, 0.1667, 0.168], ["Si", 0.3333, 0.5, 0.168], ["Si", 0.5, 0.8333, 0.168], ["Si", 0.5, 0.3333, 0.168], ["Si", 0.6667, 0.6667, 0.168], ["Si", 0.8333, 0.0, 0.168], ["Si", 0.6667, 0.1667, 0.168], ["Si", 0.8333, 0.5, 0.168], ["Si", 0.0, 0.8333, 0.168], ["Si", 0.0, 0.3333, 0.168], ["C", 1.0, 0.5, 0.1819], ["C", 0.1667, 0.8333, 0.1819], ["C", 0.0, 0.0, 0.1819], ["C", 0.1667, 0.3333, 0.1819], ["C", 0.3333, 0.6667, 0.1819], ["C", 0.3333, 0.1667, 0.1819], ["C", 0.5, 0.5, 0.1819], ["C", 0.6667, 0.8333, 0.1819], ["C", 0.5, 1.0, 0.1819], ["C", 0.6667, 0.3333, 0.1819], ["C", 0.8333, 0.6667, 0.1819], ["C", 0.8333, 0.1667, 0.1819], ["Si", 1.0, 0.5, 0.224], ["Si", 0.1667, 0.8333, 0.224], ["Si", 0.0, 0.0, 0.224], ["Si", 0.1667, 0.3333, 0.224], ["Si", 0.3333, 0.6667, 0.224], ["Si", 0.3333, 0.1667, 0.224], ["Si", 0.5, 0.5, 0.224], ["Si", 0.6667, 0.8333, 0.224], ["Si", 0.5, 1.0, 0.224], ["Si", 0.6667, 0.3333, 0.224], ["Si", 0.8333, 0.6667, 0.224], ["Si", 0.8333, 0.1667, 0.224], ["C", 0.1667, 0.6667, 0.238], ["C", 0.3333, 0.0, 0.238], ["C", 0.1667, 0.1667, 0.238], ["C", 0.3333, 0.5, 0.238], ["C", 0.5, 0.8333, 0.238], ["C", 0.5, 0.3333, 0.238], ["C", 0.6667, 0.6667, 0.238], ["C", 0.8333, 0.0, 0.238], ["C", 0.6667, 0.1667, 0.238], ["C", 0.8333, 0.5, 0.238], ["C", 0.0, 0.8333, 0.238], ["C", 0.0, 0.3333, 0.238], ["H", 0.1667, 0.6667, 0.2618], ["H", 0.3333, 0.0, 0.2618], ["H", 0.1667, 0.1667, 0.2618], ["H", 0.3333, 0.5, 0.2618], ["H", 0.5, 0.8333, 0.2618], ["H", 0.5, 0.3333, 0.2618], ["H", 0.6667, 0.6667, 0.2618], ["H", 0.8333, 0.0, 0.2618], ["H", 0.6667, 0.1667, 0.2618], ["H", 0.8333, 0.5, 0.2618], ["H", 0.0, 0.8333, 0.2618], ["H", 0.0, 0.3333, 0.2618], ["O", 0.0021, 0.4916, 0.9632], ["La", 0.1346, 0.6541, 0.929], ["O", 0.0396, 0.2397, 0.7742], ["La", 0.7578, 0.9255, 0.866], ["O", 0.8294, 0.9061, 0.7079], ["O", 0.5025, 0.5204, 0.9626], ["O", 0.0669, 0.2402, 0.705], ["La", 0.9416, 0.7917, 0.6819], ["O", 0.3467, 0.8839, 0.7105], ["O", 0.3206, 0.6744, 0.8234], ["Zr", 0.1659, 0.1914, 0.6749], ["O", 0.6937, 0.5275, 0.6995], ["O", 0.2415, 0.7971, 0.7662], ["O", 0.6654, 0.8388, 0.9614], ["O", 0.0945, 0.3137, 0.8497], ["O", 0.9994, 0.4464, 0.8158], ["O", 0.1915, 0.2383, 0.9069], ["Zr", 0.0516, 0.8032, 0.8633], ["O", 0.5036, 0.4961, 0.6454], ["Zr", 0.4292, 0.5981, 0.6752], ["La", 0.2306, 0.9935, 0.7524], ["La", 0.1134, 0.1541, 0.8149], ["O", 0.0133, 0.0185, 0.6478], ["O", 0.861, 0.7913, 0.8454], ["O", 0.346, 0.1754, 0.6478], ["Zr", 0.532, 0.6897, 0.8075], ["O", 0.768, 0.1804, 0.8494], ["Zr", 0.5065, 0.3684, 0.7931], ["Zr", 0.8161, 0.5389, 0.7364], ["O", 0.5183, 0.1815, 0.7024], ["La", 0.0085, 0.4258, 0.6859], ["Zr", 0.4928, 0.6446, 0.9283], ["O", 0.8471, 0.1879, 0.6473], ["O", 0.9251, 0.5801, 0.7766], ["O", 0.4218, 0.9909, 0.8484], ["Zr", 0.2622, 0.4002, 0.8792], ["La", 0.2475, 0.3681, 0.7437], ["O", 0.7897, 0.7052, 0.7512], ["O", 0.8559, 0.0327, 0.9138], ["O", 0.8358, 0.1652, 0.9625], ["O", 0.2584, 0.5534, 0.705], ["O", 0.6395, 0.8047, 0.6471], ["O", 0.5505, 0.26, 0.8263], ["O", 0.5846, 0.9036, 0.8287], ["O", 0.7007, 0.7345, 0.9077], ["O", 0.6712, 0.3315, 0.9632], ["Zr", 0.3427, 0.9949, 0.6754], ["O", 0.0027, 0.5198, 0.6443], ["O", 0.1794, 0.8544, 0.6475], ["O", 0.8252, 0.6664, 0.6438], ["O", 0.8327, 0.6815, 0.9637], ["O", 0.9942, 0.0142, 0.9626], ["Zr", 0.3325, 0.721, 0.7355], ["O", 0.305, 0.1418, 0.9653], ["O", 0.7374, 0.838, 0.7909], ["O", 0.4143, 0.4936, 0.7854], ["O", 0.5323, 0.7417, 0.7086], ["Zr", 0.9359, 0.3723, 0.8595], ["O", 0.5167, 0.0079, 0.9632], ["O", 0.5388, 0.679, 0.8541], ["Zr", 0.4008, 0.7876, 0.8631], ["O", 0.1592, 0.5281, 0.7609], ["Zr", 0.5508, 0.3636, 0.6769], ["O", 0.5311, 0.2608, 0.8894], ["O", 0.4729, 0.0722, 0.7761], ["O", 0.0271, 0.372, 0.9021], ["O", 0.1668, 0.0216, 0.8559], ["Zr", 0.1501, 0.654, 0.7994], ["Zr", 0.3904, 0.1587, 0.8591], ["O", 0.9909, 0.6301, 0.7102], ["O", 0.3574, 0.3298, 0.8461], ["O", 0.1759, 0.3456, 0.6461], ["O", 0.8372, 0.3461, 0.7335], ["Zr", 0.6982, 0.8403, 0.7436], ["O", 0.6639, 0.3368, 0.6452], ["O", 0.1639, 0.3335, 0.9645], ["O", 0.3499, 0.6702, 0.9602], ["O", 0.9998, 0.802, 0.9069], ["O", 0.6563, 0.5692, 0.8124], ["O", 0.2988, 0.2124, 0.779], ["O", 0.3355, 0.6615, 0.6459], ["Zr", 0.8812, 0.837, 0.9352], ["O", 0.4653, 0.4757, 0.9031], ["O", 0.6131, 0.3684, 0.757], ["O", 0.2056, 0.7543, 0.8756], ["La", 0.6606, 0.5359, 0.867], ["O", 0.0648, 0.7585, 0.8195], ["Zr", 0.9454, 0.3578, 0.7743], ["Zr", 0.6213, 0.1706, 0.744], ["La", 0.7108, 0.9989, 0.6791], ["O", 0.1616, 0.8222, 0.9627], ["O", 0.8922, 0.535, 0.8676], ["Zr", 0.8764, 0.744, 0.7964], ["O", 0.4896, 0.7566, 0.7648], ["O", 0.035, 0.941, 0.7834], ["O", 0.5559, 0.8933, 0.9002], ["O", 0.3259, 0.6104, 0.8973], ["O", 0.7461, 0.1976, 0.7845], ["O", 0.6761, 0.0231, 0.7324], ["O", 0.3677, 0.3732, 0.6941], ["La", 0.4777, 0.3019, 0.9375], ["Zr", 0.595, 0.0913, 0.8169], ["O", 0.1918, 0.0328, 0.6986], ["Zr", 0.028, 0.2266, 0.9323], ["Zr", 0.6634, 0.0018, 0.9382], ["O", 0.4996, 0.0011, 0.6472]]}, "structure_after_r2scan": {"lattice_angstrom": [[9.228, 5.328, 0.0], [-9.228, 5.328, 0.0], [0.0, 0.0, 44.969]], "sites_fractional": [["Si", 0.0004, 0.5043, 0.609], ["Si", 0.1681, 0.8347, 0.6103], ["Si", 0.9996, 0.0003, 0.6107], ["Si", 0.1688, 0.3373, 0.6098], ["Si", 0.333, 0.6667, 0.6093], ["Si", 0.3371, 0.1675, 0.6099], ["Si", 0.5024, 0.4991, 0.6085], ["Si", 0.6614, 0.8257, 0.6101], ["Si", 0.5027, 0.9997, 0.61], ["Si", 0.6695, 0.3343, 0.609], ["Si", 0.8312, 0.6647, 0.6083], ["Si", 0.8373, 0.1721, 0.6111], ["C", 0.1686, 0.6697, 0.5957], ["C", 0.3355, 0.001, 0.5963], ["C", 0.1683, 0.1676, 0.5969], ["C", 0.3353, 0.5009, 0.5955], ["C", 0.4996, 0.8331, 0.5957], ["C", 0.5009, 0.3324, 0.5954], ["C", 0.6656, 0.6652, 0.5945], ["C", 0.8318, 0.9992, 0.5976], ["C", 0.6687, 0.1666, 0.5962], ["C", 0.8333, 0.4997, 0.5945], ["C", 0.0014, 0.8349, 0.5963], ["C", 0.0023, 0.336, 0.5959], ["Si", 0.1671, 0.6676, 0.5536], ["Si", 0.3337, 0.0001, 0.5538], ["Si", 0.167, 0.1667, 0.554], ["Si", 0.3335, 0.5002, 0.5535], ["Si", 0.4999, 0.8334, 0.5536], ["Si", 0.5, 0.333, 0.5533], ["Si", 0.6661, 0.6664, 0.5531], ["Si", 0.8328, 0.9997, 0.5544], ["Si", 0.6672, 0.1664, 0.5538], ["Si", 0.8331, 0.4996, 0.5532], ["Si", 0.0005, 0.8339, 0.5538], ["Si", 0.0002, 0.3336, 0.5538], ["C", 0.1667, 0.5, 0.5395], ["C", 0.3333, 0.8333, 0.5395], ["C", 0.1667, 1.0, 0.5395], ["C", 0.3333, 0.3333, 0.5395], ["C", 0.5, 0.6667, 0.5395], ["C", 0.5, 0.1667, 0.5395], ["C", 0.6667, 0.5, 0.5395], ["C", 0.8333, 0.8333, 0.5395], ["C", 0.6667, 1.0, 0.5395], ["C", 0.8333, 0.3333, 0.5395], ["C", 0.0, 0.6667, 0.5395], ["C", 0.0, 0.1667, 0.5395], ["Si", 0.1667, 0.5, 0.4974], ["Si", 0.3333, 0.8333, 0.4974], ["Si", 0.1667, 1.0, 0.4974], ["Si", 0.3333, 0.3333, 0.4974], ["Si", 0.5, 0.6667, 0.4974], ["Si", 0.5, 0.1667, 0.4974], ["Si", 0.6667, 0.5, 0.4974], ["Si", 0.8333, 0.8333, 0.4974], ["Si", 0.6667, 1.0, 0.4974], ["Si", 0.8333, 0.3333, 0.4974], ["Si", 0.0, 0.6667, 0.4974], ["Si", 0.0, 0.1667, 0.4974], ["C", 0.1667, 0.6667, 0.4834], ["C", 0.3333, 0.0, 0.4834], ["C", 0.1667, 0.1667, 0.4834], ["C", 0.3333, 0.5, 0.4834], ["C", 0.5, 0.8333, 0.4834], ["C", 0.5, 0.3333, 0.4834], ["C", 0.6667, 0.6667, 0.4834], ["C", 0.8333, 0.0, 0.4834], ["C", 0.6667, 0.1667, 0.4834], ["C", 0.8333, 0.5, 0.4834], ["C", 0.0, 0.8333, 0.4834], ["C", 0.0, 0.3333, 0.4834], ["Si", 0.1667, 0.6667, 0.4414], ["Si", 0.3333, 0.0, 0.4414], ["Si", 0.1667, 0.1667, 0.4414], ["Si", 0.3333, 0.5, 0.4414], ["Si", 0.5, 0.8333, 0.4414], ["Si", 0.5, 0.3333, 0.4414], ["Si", 0.6667, 0.6667, 0.4414], ["Si", 0.8333, 0.0, 0.4414], ["Si", 0.6667, 0.1667, 0.4414], ["Si", 0.8333, 0.5, 0.4414], ["Si", 0.0, 0.8333, 0.4414], ["Si", 0.0, 0.3333, 0.4414], ["C", 1.0, 0.5, 0.4275], ["C", 0.1667, 0.8333, 0.4275], ["C", 0.0, 0.0, 0.4275], ["C", 0.1667, 0.3333, 0.4275], ["C", 0.3333, 0.6667, 0.4275], ["C", 0.3333, 0.1667, 0.4275], ["C", 0.5, 0.5, 0.4275], ["C", 0.6667, 0.8333, 0.4275], ["C", 0.5, 1.0, 0.4275], ["C", 0.6667, 0.3333, 0.4275], ["C", 0.8333, 0.6667, 0.4275], ["C", 0.8333, 0.1667, 0.4275], ["Si", 1.0, 0.5, 0.3854], ["Si", 0.1667, 0.8333, 0.3854], ["Si", 0.0, 0.0, 0.3854], ["Si", 0.1667, 0.3333, 0.3854], ["Si", 0.3333, 0.6667, 0.3854], ["Si", 0.3333, 0.1667, 0.3854], ["Si", 0.5, 0.5, 0.3854], ["Si", 0.6667, 0.8333, 0.3854], ["Si", 0.5, 1.0, 0.3854], ["Si", 0.6667, 0.3333, 0.3854], ["Si", 0.8333, 0.6667, 0.3854], ["Si", 0.8333, 0.1667, 0.3854], ["C", 0.1667, 0.6667, 0.3714], ["C", 0.3333, 0.0, 0.3714], ["C", 0.1667, 0.1667, 0.3714], ["C", 0.3333, 0.5, 0.3714], ["C", 0.5, 0.8333, 0.3714], ["C", 0.5, 0.3333, 0.3714], ["C", 0.6667, 0.6667, 0.3714], ["C", 0.8333, 0.0, 0.3714], ["C", 0.6667, 0.1667, 0.3714], ["C", 0.8333, 0.5, 0.3714], ["C", 0.0, 0.8333, 0.3714], ["C", 0.0, 0.3333, 0.3714], ["H", 0.1667, 0.6667, 0.3476], ["H", 0.3333, 0.0, 0.3476], ["H", 0.1667, 0.1667, 0.3476], ["H", 0.3333, 0.5, 0.3476], ["H", 0.5, 0.8333, 0.3476], ["H", 0.5, 0.3333, 0.3476], ["H", 0.6667, 0.6667, 0.3476], ["H", 0.8333, 0.0, 0.3476], ["H", 0.6667, 0.1667, 0.3476], ["H", 0.8333, 0.5, 0.3476], ["H", 0.0, 0.8333, 0.3476], ["H", 0.0, 0.3333, 0.3476], ["Si", 0.9982, 0.4972, 0.9993], ["Si", 0.1659, 0.8303, 0.9984], ["Si", 0.0002, 0.0013, 0.9997], ["Si", 0.1651, 0.3323, 0.0008], ["Si", 0.3331, 0.665, 0.9976], ["Si", 0.325, 0.1589, 0.0008], ["Si", 0.4982, 0.5011, 0.9996], ["Si", 0.6645, 0.8317, 0.0005], ["Si", 0.4992, 0.0012, 0.0003], ["Si", 0.6682, 0.3336, 0.9991], ["Si", 0.8333, 0.6662, 0.0005], ["Si", 0.8325, 0.1672, 0.0001], ["C", 0.1673, 0.6645, 0.0129], ["C", 0.332, 0.9964, 0.014], ["C", 0.1631, 0.1656, 0.0147], ["C", 0.3324, 0.5002, 0.0133], ["C", 0.4984, 0.8321, 0.013], ["C", 0.4975, 0.3322, 0.0126], ["C", 0.6654, 0.6664, 0.0136], ["C", 0.8314, 0.9987, 0.0133], ["C", 0.6667, 0.1666, 0.0139], ["C", 0.8331, 0.5003, 0.0138], ["C", 0.0005, 0.8344, 0.0133], ["C", 0.998, 0.3314, 0.0141], ["Si", 0.1672, 0.6663, 0.0552], ["Si", 0.333, 0.9988, 0.0558], ["Si", 0.1657, 0.1662, 0.0562], ["Si", 0.333, 0.5002, 0.0556], ["Si", 0.4991, 0.8327, 0.0556], ["Si", 0.4995, 0.3333, 0.0553], ["Si", 0.6663, 0.6666, 0.056], ["Si", 0.833, 0.9997, 0.0558], ["Si", 0.6669, 0.1669, 0.0559], ["Si", 0.8335, 0.5001, 0.0557], ["Si", 0.0006, 0.8338, 0.0556], ["Si", 0.9993, 0.3329, 0.0559], ["C", 0.1667, 0.5, 0.0699], ["C", 0.3333, 0.8333, 0.0699], ["C", 0.1667, 1.0, 0.0699], ["C", 0.3333, 0.3333, 0.0699], ["C", 0.5, 0.6667, 0.0699], ["C", 0.5, 0.1667, 0.0699], ["C", 0.6667, 0.5, 0.0699], ["C", 0.8333, 0.8333, 0.0699], ["C", 0.6667, 1.0, 0.0699], ["C", 0.8333, 0.3333, 0.0699], ["C", 0.0, 0.6667, 0.0699], ["C", 0.0, 0.1667, 0.0699], ["Si", 0.1667, 0.5, 0.112], ["Si", 0.3333, 0.8333, 0.112], ["Si", 0.1667, 1.0, 0.112], ["Si", 0.3333, 0.3333, 0.112], ["Si", 0.5, 0.6667, 0.112], ["Si", 0.5, 0.1667, 0.112], ["Si", 0.6667, 0.5, 0.112], ["Si", 0.8333, 0.8333, 0.112], ["Si", 0.6667, 1.0, 0.112], ["Si", 0.8333, 0.3333, 0.112], ["Si", 0.0, 0.6667, 0.112], ["Si", 0.0, 0.1667, 0.112], ["C", 0.1667, 0.6667, 0.126], ["C", 0.3333, 0.0, 0.126], ["C", 0.1667, 0.1667, 0.126], ["C", 0.3333, 0.5, 0.126], ["C", 0.5, 0.8333, 0.126], ["C", 0.5, 0.3333, 0.126], ["C", 0.6667, 0.6667, 0.126], ["C", 0.8333, 0.0, 0.126], ["C", 0.6667, 0.1667, 0.126], ["C", 0.8333, 0.5, 0.126], ["C", 0.0, 0.8333, 0.126], ["C", 0.0, 0.3333, 0.126], ["Si", 0.1667, 0.6667, 0.168], ["Si", 0.3333, 0.0, 0.168], ["Si", 0.1667, 0.1667, 0.168], ["Si", 0.3333, 0.5, 0.168], ["Si", 0.5, 0.8333, 0.168], ["Si", 0.5, 0.3333, 0.168], ["Si", 0.6667, 0.6667, 0.168], ["Si", 0.8333, 0.0, 0.168], ["Si", 0.6667, 0.1667, 0.168], ["Si", 0.8333, 0.5, 0.168], ["Si", 0.0, 0.8333, 0.168], ["Si", 0.0, 0.3333, 0.168], ["C", 1.0, 0.5, 0.1819], ["C", 0.1667, 0.8333, 0.1819], ["C", 0.0, 0.0, 0.1819], ["C", 0.1667, 0.3333, 0.1819], ["C", 0.3333, 0.6667, 0.1819], ["C", 0.3333, 0.1667, 0.1819], ["C", 0.5, 0.5, 0.1819], ["C", 0.6667, 0.8333, 0.1819], ["C", 0.5, 1.0, 0.1819], ["C", 0.6667, 0.3333, 0.1819], ["C", 0.8333, 0.6667, 0.1819], ["C", 0.8333, 0.1667, 0.1819], ["Si", 1.0, 0.5, 0.224], ["Si", 0.1667, 0.8333, 0.224], ["Si", 0.0, 0.0, 0.224], ["Si", 0.1667, 0.3333, 0.224], ["Si", 0.3333, 0.6667, 0.224], ["Si", 0.3333, 0.1667, 0.224], ["Si", 0.5, 0.5, 0.224], ["Si", 0.6667, 0.8333, 0.224], ["Si", 0.5, 1.0, 0.224], ["Si", 0.6667, 0.3333, 0.224], ["Si", 0.8333, 0.6667, 0.224], ["Si", 0.8333, 0.1667, 0.224], ["C", 0.1667, 0.6667, 0.238], ["C", 0.3333, 0.0, 0.238], ["C", 0.1667, 0.1667, 0.238], ["C", 0.3333, 0.5, 0.238], ["C", 0.5, 0.8333, 0.238], ["C", 0.5, 0.3333, 0.238], ["C", 0.6667, 0.6667, 0.238], ["C", 0.8333, 0.0, 0.238], ["C", 0.6667, 0.1667, 0.238], ["C", 0.8333, 0.5, 0.238], ["C", 0.0, 0.8333, 0.238], ["C", 0.0, 0.3333, 0.238], ["H", 0.1667, 0.6667, 0.2618], ["H", 0.3333, 0.0, 0.2618], ["H", 0.1667, 0.1667, 0.2618], ["H", 0.3333, 0.5, 0.2618], ["H", 0.5, 0.8333, 0.2618], ["H", 0.5, 0.3333, 0.2618], ["H", 0.6667, 0.6667, 0.2618], ["H", 0.8333, 0.0, 0.2618], ["H", 0.6667, 0.1667, 0.2618], ["H", 0.8333, 0.5, 0.2618], ["H", 0.0, 0.8333, 0.2618], ["H", 0.0, 0.3333, 0.2618], ["O", 0.9967, 0.487, 0.9636], ["La", 0.1289, 0.6459, 0.9298], ["O", 0.0323, 0.2199, 0.7741], ["La", 0.7437, 0.9034, 0.8662], ["O", 0.8233, 0.8796, 0.7084], ["O", 0.4993, 0.5146, 0.9626], ["O", 0.056, 0.2209, 0.7041], ["La", 0.9443, 0.7744, 0.6816], ["O", 0.3398, 0.872, 0.7112], ["O", 0.306, 0.65, 0.824], ["Zr", 0.1622, 0.1788, 0.6745], ["O", 0.6901, 0.5128, 0.6998], ["O", 0.2276, 0.7746, 0.7667], ["O", 0.6623, 0.8337, 0.9615], ["O", 0.0839, 0.2877, 0.8494], ["O", 0.9884, 0.4208, 0.8158], ["O", 0.1852, 0.2163, 0.9074], ["Zr", 0.0423, 0.7874, 0.8633], ["O", 0.5001, 0.4889, 0.6457], ["Zr", 0.4146, 0.5809, 0.6748], ["La", 0.2182, 0.9721, 0.7521], ["La", 0.1094, 0.136, 0.8147], ["O", 0.0063, 0.0098, 0.648], ["O", 0.8511, 0.7748, 0.8454], ["O", 0.3444, 0.1681, 0.648], ["Zr", 0.5191, 0.6662, 0.8074], ["O", 0.7567, 0.1543, 0.8495], ["Zr", 0.4994, 0.3468, 0.7928], ["Zr", 0.8077, 0.5173, 0.7366], ["O", 0.5149, 0.169, 0.7018], ["La", 0.9981, 0.4071, 0.6845], ["Zr", 0.483, 0.6345, 0.9278], ["O", 0.8461, 0.1843, 0.6477], ["O", 0.9138, 0.5546, 0.777], ["O", 0.4174, 0.9725, 0.85], ["Zr", 0.2494, 0.3781, 0.8797], ["La", 0.2398, 0.3515, 0.7437], ["O", 0.7792, 0.6808, 0.752], ["O", 0.8463, 0.0146, 0.9138], ["O", 0.8309, 0.1557, 0.9623], ["O", 0.2455, 0.5359, 0.7048], ["O", 0.6396, 0.8023, 0.6463], ["O", 0.5373, 0.2347, 0.826], ["O", 0.5701, 0.8794, 0.8283], ["O", 0.6919, 0.7153, 0.9081], ["O", 0.6683, 0.3301, 0.9634], ["Zr", 0.3441, 0.985, 0.6754], ["O", 0.0016, 0.5177, 0.6446], ["O", 0.1776, 0.8493, 0.6474], ["O", 0.8207, 0.661, 0.6437], ["O", 0.8303, 0.6763, 0.964], ["O", 0.9904, 0.0067, 0.9624], ["Zr", 0.319, 0.7028, 0.7353], ["O", 0.3019, 0.1387, 0.9655], ["O", 0.7212, 0.8115, 0.7906], ["O", 0.4052, 0.47, 0.7853], ["O", 0.5221, 0.7214, 0.708], ["Zr", 0.9244, 0.3482, 0.8595], ["O", 0.5147, 0.0037, 0.9633], ["O", 0.5282, 0.6586, 0.854], ["Zr", 0.3872, 0.7654, 0.8631], ["O", 0.148, 0.5064, 0.7609], ["Zr", 0.5459, 0.3525, 0.6767], ["O", 0.5268, 0.2468, 0.8898], ["O", 0.4637, 0.0487, 0.7755], ["O", 0.0227, 0.349, 0.9016], ["O", 0.1609, 0.0021, 0.8552], ["Zr", 0.1355, 0.6291, 0.7996], ["Zr", 0.385, 0.141, 0.8599], ["O", 0.9855, 0.6114, 0.7112], ["O", 0.3491, 0.3089, 0.8466], ["O", 0.1756, 0.3421, 0.6468], ["O", 0.8278, 0.3225, 0.7328], ["Zr", 0.6855, 0.8141, 0.7429], ["O", 0.6636, 0.3333, 0.6453], ["O", 0.1582, 0.3269, 0.9643], ["O", 0.3457, 0.6646, 0.9602], ["O", 0.989, 0.786, 0.9066], ["O", 0.6455, 0.5451, 0.813], ["O", 0.2921, 0.1917, 0.778], ["O", 0.3336, 0.6589, 0.6459], ["Zr", 0.873, 0.8261, 0.9349], ["O", 0.4537, 0.4605, 0.9034], ["O", 0.6065, 0.3455, 0.757], ["O", 0.1945, 0.7373, 0.8759], ["La", 0.6501, 0.5162, 0.8676], ["O", 0.0487, 0.7308, 0.82], ["Zr", 0.9345, 0.3337, 0.774], ["Zr", 0.6118, 0.1465, 0.7432], ["La", 0.7217, 0.986, 0.6788], ["O", 0.1616, 0.8188, 0.9626], ["O", 0.8777, 0.5073, 0.8677], ["Zr", 0.8638, 0.7209, 0.7965], ["O", 0.474, 0.7297, 0.7643], ["O", 0.0242, 0.9175, 0.7839], ["O", 0.5415, 0.8649, 0.9019], ["O", 0.3121, 0.5909, 0.8972], ["O", 0.7359, 0.1736, 0.7843], ["O", 0.6676, 0.9995, 0.7317], ["O", 0.361, 0.3593, 0.6945], ["La", 0.4741, 0.294, 0.9378], ["Zr", 0.5841, 0.0675, 0.8165], ["O", 0.1883, 0.0212, 0.6985], ["Zr", 0.024, 0.2071, 0.9331], ["Zr", 0.6574, 0.9938, 0.938], ["O", 0.4994, 0.9953, 0.6471]]}, "definitions": "The barrier for holes is the channel's valence edge less the insulator's, and that for electrons is the insulator's conduction edge less the channel's. By our own rule, the glass's valence edge passes over one filled level for every 20 anions, which in oxides usually puts it 0.2 to 0.7 eV under the highest, and with nitrogen can put it further. Its conduction edge passes over up to as many empty levels that are spread over fewer than ten atoms.", "run_times": ["r²SCAN and HSE06 on the channel's crystal (8 atoms): 8 s on 16 vCPUs (Intel Xeon).", "melt, quench and vibrations of the glass with PET-MAD, 6 runs (97 atoms): 1,274 to 2,112 s each on 4 vCPUs (AMD EPYC, Intel Xeon).", "r²SCAN relaxation of the glass in the DFT code, 6 runs (97 atoms): 145 to 419 s each on 16 vCPUs (AMD EPYC).", "levels of the glass in the DFT code, once with HSE06 and twice with dielectric-dependent PBE0, 6 runs (97 atoms): 240 to 477 s each on 16 vCPUs (AMD EPYC, Intel Xeon).", "melt and quench of the insulator on the channel with PET-MAD, 10 runs (274 atoms): 1,024 to 1,807 s each on 16 vCPUs (AMD EPYC).", "r²SCAN relaxation of the stack in the DFT code, 10 runs (370 atoms): 224 to 749 s each on 16 vCPUs (AMD EPYC, Intel Xeon)."]}